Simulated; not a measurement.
{"formula": "IrIn", "space_group": "C2/m", "property": "electric field gradients and quadrupole couplings", "method": {"name": "r²SCAN", "program": "dft", "known_error": "These runs use's own PAW data, which differ from the ground state's."}, "notes": ["The gradients are for atoms at rest. Vzz is the tensor's principal value of largest size. A coupling is the size of eQVzz/h, for the isotope's tabulated quadrupole moment Q (Stone, IAEA, INDC(NDS)-0833, 2021). A site's number counts its element's sites in the structure's order.", "Spin–orbit coupling is left out, which can move the gradients at and beside Ir and In. In our tests it moved some heavy elements' by next to nothing, and Bi's in Bi₂Se₃ by over half."], "caution": "Some of these results are doubtful; see the notes after them.", "values": {"sites": {"Ir1": {"Vzz_1e21_V_per_m2": -15.8, "asymmetry": 0.97, "isotope": "191Ir", "quadrupole_coupling_size_MHz": 312, "highest_NQR_line_MHz": 179}, "Ir2": {"Vzz_1e21_V_per_m2": 6.81, "asymmetry": 0.92, "Vzz_axis": "at 59° to its shortest bond (to In)", "isotope": "191Ir", "quadrupole_coupling_size_MHz": 134, "highest_NQR_line_MHz": 76.1}, "Ir3": {"Vzz_1e21_V_per_m2": -14.8, "asymmetry": 0.42, "Vzz_axis": "towards a neighbouring In", "isotope": "191Ir", "quadrupole_coupling_size_MHz": 291, "highest_NQR_line_MHz": 150}, "In1": {"Vzz_1e21_V_per_m2": 22.0, "asymmetry": 0.58, "isotope": "115In", "quadrupole_coupling_size_MHz": 410, "highest_NQR_line_MHz": 66.5}, "In2": {"Vzz_1e21_V_per_m2": -15.7, "asymmetry": 0.76, "isotope": "115In", "quadrupole_coupling_size_MHz": 293, "highest_NQR_line_MHz": 46.5}, "In3": {"Vzz_1e21_V_per_m2": -18.5, "asymmetry": 0.26, "isotope": "115In", "quadrupole_coupling_size_MHz": 346, "highest_NQR_line_MHz": 57.3}}}, "structure": {"cell": {"a": 13.124, "b": 4.451, "c": 7.461, "beta": 123.32}, "sites": [["Ir", "2a", 0, 0, 0], ["Ir", "4i", 0.1006, 0, 0.4381], ["Ir", "4i", 0.2555, 0, 0.277], ["In", "2d", 0, 0.5, 0.5], ["In", "4i", 0.1545, 0, 0.853], ["In", "4i", 0.3693, 0, 0.749]], "relaxed_in": "r²SCAN", "starting_structure": "a calculated one from the Alexandria database"}, "ground_state": {"method": "r²SCAN", "program": "dft", "energy_above_hull_meV_per_atom": 81, "magnetic_order": "none"}, "notes_on_the_results": {"notes": ["By Löwdin's projections in the DFT code, Ir1's d orbitals hold 8.11 electrons, and dxy + dx²−y² − (dxz + dyz)/2 − dz² is +0.29, with z along the axis of Vzz; Ir2's d orbitals hold 8.17 electrons, and dxy + dx²−y² − (dxz + dyz)/2 − dz² is −0.07, with z along the axis of Vzz; Ir3's d orbitals hold 8.17 electrons, and dxy + dx²−y² − (dxz + dyz)/2 − dz² is +0.07, with z along the axis of Vzz. These counts move charge from anions to cations, so they compare only between sites with like neighbours, and to about 0.03 electron. A positive imbalance makes Vzz more positive, but uneven p orbitals, which aren't counted, often outweigh it.", "The gradient at Ir1, Ir2 and Ir3 is less sure than the known error says.", "At In1, In2 and In3, a coarser mesh of k-points may change the gradient by up to a quarter, or by 0.04 × 10²¹ V/m² where it is small.", "Where the asymmetry is near 1, Vzz's sign and axis say little."]}, "run_times": {"this_property": ["r²SCAN single point with electric field gradients (10 atoms, 2,160 k-points): 64 s on 16 vCPUs (Intel Xeon).", "r²SCAN single point with electric field gradients on a coarser k-mesh as a check (10 atoms, 980 k-points): 55 s on 4 vCPUs (Intel Xeon).", "r²SCAN single point (10 atoms, 540 k-points): 14 s on 16 vCPUs (AMD EPYC).", "Together these used 24 vCPU-minutes."]}}